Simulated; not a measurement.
{"material": "amorphous SiO₂/largely crystalline HfO₂ with an oxide layer of 75% In and 25% Ca", "family": "dipole layers between amorphous silica and largely crystalline hafnia", "design": {"dopant": "Ca", "codopant": "In", "share": 75}, "added_cations_1e14_per_cm2": {"Ca": 1.81, "In": 5.44}, "method": "Learned potentials made this structure. NEP89 quenched the two films, and PET-MAD relaxed them, and then, with every mass set to 25 u, melted the middle of the stack at 5000 K, held it at 3200 K for 4.5 ps, cooled it to 1400 K in 9 ps and then to 100 K, and relaxed it. r²SCAN at 500 eV (PAW, Γ point, dipole correction) then relaxed it for up to 12 steps, towards 0.12 eV/Å. Atoms tagged 0 stayed where the potentials put them, and those tagged 2 moved as one body. The undoped stacks' and crystalline oxides' values were calculated beforehand in the DFT code, with the same PAW files. A threshold shift is the vacuum step of a blank, which is the same stack with a layer of HfO₂, less this stack's.", "check_against_measurements": "This method missed its check: for six elements, differences between mean shifts were 0.32 V off, where 0.25 was allowed and predicting no change gives 0.44. That supports a large change's direction, and not its size. The other quantities are unchecked. No measured shift was compared for Ca. No measured shift was compared for In.", "limits": "There is no silicon channel, gate metal or fixed charge, and the layer was put at the interface by hand. The potentials have no explicit long-range electrostatics. PET-MAD's energies favour large dipoles more than r²SCAN's do, so it probably exaggerates differences between layers. The slab's free faces can set its gap. The melt's height is fixed by an assumed volume for each oxide, which the added thickness mostly repeats.", "note": "This is one small glass. Its step scatters from glass to glass by 0.6 to 1.2 V, depending on the layer, so only the mean of many is a prediction. A state's shares are as the DFT code divides it among the atoms, and another division would give other shares.", "zero_of_the_shifts": "The blank only adds HfO₂ to HfO₂, which should shift nothing, yet its vacuum step lies 0.26 ± 0.05 V from that of the stack with no layer, for an unknown cause. So the zero of these shifts is unsure by about that much, and those from the blank were mostly more negative than the measured ones.", "threshold_shift_of_all_cells_V": {"mean": -0.485, "standard_error": 0.079, "cells": 127, "mean_from_the_stack_with_no_layer": -0.219}, "r2SCAN": {"vacuum_step_hafnia_less_silica_eV": -0.199, "slab_gap_eV": 2.82, "highest_filled_state_shares": {"O": 0.95, "Si": 0.0, "Hf": 0.05, "In": 0.0, "Ca": 0.0}, "lowest_empty_state_shares": {"O": 0.56, "Si": 0.03, "Hf": 0.04, "In": 0.36, "Ca": 0.01}, "threshold_shift_V": -1.096, "largest_force_left_eV_per_angstrom": 0.491, "dopants": {"Ca": {"effective_coordination_number": 4.82, "oxygen_bond_angstrom": 2.333, "share_of_its_oxygens_on_Si": 0.27, "share_of_its_oxygens_on_Hf": 0.73}, "In": {"effective_coordination_number": 4.5, "oxygen_bond_angstrom": 2.105, "share_of_its_oxygens_on_Si": 0.25, "share_of_its_oxygens_on_Hf": 0.8}}, "Si_O_Si_bridges": 44, "oxygens_on_one_Si": 8, "O_O_bonds": 0}, "structure_from_the_learned_potentials": {"cell_angstrom": [10.5, 10.5, 29.0], "elements": "O O Si O O O O Si O O O Si O O O Si O Si Si O O O O O O O Si O Si Si O O O Si O O Si O Si O Si O O O O Si O O Si O Si O O O O Si O O Si O O Si Si O O Si Si O Si Si O O O O Hf O O O O O O O O O Hf Hf O Hf Hf O O Hf O Hf O O O Hf O Hf Hf O O O O O O Hf Hf O O O Hf Hf O O Hf O Hf O O Hf O O O Hf O O O O Hf Hf O Hf O O O Hf O O O O Hf Hf In In O O O O O In Ca O In O O In O Ca In O O", "tags": "1000100110000110010010110010011010101111100110011111001110000100111100112212111222122212111221121121212122212211121212112222122111122211211121211111111111111111111", "positions_angstrom": [[6.501, 9.531, 9.786], [10.329, 9.98, 5.532], [3.38, 1.358, 6.236], [6.757, 5.049, 8.429], [0.934, 9.208, 9.837], [6.169, 8.656, 5.732], [4.841, 9.188, 7.915], [3.934, 7.17, 10.9], [0.568, 4.796, 15.007], [3.032, 5.545, 5.307], [8.821, 7.913, 5.608], [7.364, 7.682, 6.276], [7.902, 3.769, 6.46], [7.82, 7.49, 10.545], [3.019, 2.643, 10.602], [0.332, 0.782, 6.351], [10.494, 8.426, 7.641], [3.957, 2.179, 9.324], [10.331, 9.633, 8.73], [9.469, 2.91, 8.457], [9.032, 4.664, 10.32], [4.723, 3.605, 9.057], [4.203, 4.295, 12.512], [4.65, 0.775, 9.846], [10.488, 4.592, 6.752], [1.016, 7.548, 5.342], [10.127, 3.626, 9.758], [3.54, 8.05, 5.97], [9.413, 3.357, 6.896], [4.248, 5.612, 13.491], [9.471, 0.538, 12.395], [0.295, 0.471, 7.954], [10.437, 2.572, 10.96], [10.304, 8.426, 6.01], [2.295, 7.081, 10.887], [1.853, 0.997, 5.915], [1.135, 8.209, 11.087], [4.66, 6.136, 9.868], [3.241, 3.004, 12.208], [3.803, 1.664, 12.892], [9.601, 2.139, 12.328], [9.912, 2.078, 6.028], [6.963, 6.157, 5.972], [6.458, 4.504, 10.938], [0.888, 4.523, 9.231], [3.625, 4.202, 6.074], [1.872, 6.428, 7.473], [1.481, 9.201, 12.316], [7.668, 8.552, 9.324], [4.166, 8.738, 10.483], [5.633, 4.836, 9.591], [8.26, 8.191, 13.242], [3.558, 1.579, 7.842], [3.666, 2.724, 5.384], [6.495, 9.956, 16.134], [4.96, 9.731, 9.449], [1.884, 3.509, 12.94], [4.324, 0.111, 5.768], [2.386, 6.914, 5.989], [5.187, 4.408, 6.441], [7.48, 7.823, 7.875], [8.646, 7.257, 11.93], [4.714, 9.126, 6.313], [2.556, 3.998, 7.297], [10.199, 7.563, 11.524], [7.961, 4.455, 11.514], [1.05, 3.399, 14.324], [8.215, 3.024, 12.229], [6.7, 4.818, 6.818], [1.29, 4.928, 7.709], [8.266, 5.763, 12.448], [8.872, 9.628, 9.331], [6.384, 5.695, 23.628], [1.134, 8.449, 21.868], [1.411, 6.698, 15.465], [1.125, 5.721, 21.676], [10.205, 7.286, 16.745], [1.299, 10.463, 14.465], [9.529, 2.194, 16.694], [4.638, 8.451, 21.856], [4.636, 0.476, 21.671], [6.384, 0.445, 23.624], [2.485, 8.0, 16.482], [2.881, 5.696, 23.622], [9.886, 9.569, 22.165], [8.132, 1.732, 23.261], [2.878, 4.496, 19.982], [8.133, 6.981, 23.258], [2.738, 8.512, 18.383], [6.305, 1.646, 19.238], [2.732, 1.828, 19.479], [4.634, 1.734, 23.255], [4.632, 3.2, 21.866], [9.937, 8.704, 18.243], [8.305, 10.122, 17.963], [9.884, 8.134, 23.693], [8.413, 7.625, 18.886], [6.662, 8.61, 18.07], [6.382, 8.136, 23.68], [4.73, 5.443, 19.415], [4.633, 6.986, 23.25], [6.418, 4.525, 20.111], [6.381, 2.886, 23.689], [1.085, 4.856, 17.681], [1.13, 3.197, 21.865], [9.881, 5.692, 23.628], [8.14, 8.446, 21.868], [7.964, 5.731, 19.518], [9.879, 4.316, 22.158], [9.88, 2.884, 23.686], [6.074, 6.889, 19.025], [9.815, 1.845, 19.537], [8.052, 0.79, 19.64], [2.88, 4.317, 22.158], [0.92, 7.666, 19.092], [2.887, 8.135, 23.679], [10.176, 9.583, 13.627], [9.887, 0.443, 23.637], [1.003, 0.835, 19.674], [6.983, 7.416, 16.338], [2.881, 2.885, 23.685], [2.887, 9.568, 22.154], [8.139, 0.47, 21.68], [4.635, 5.721, 21.672], [9.335, 10.224, 15.306], [1.132, 1.732, 23.257], [2.888, 0.444, 23.622], [4.638, 9.366, 18.055], [3.241, 6.809, 19.121], [6.509, 9.695, 19.959], [4.517, 0.688, 19.358], [6.384, 4.317, 22.16], [8.13, 3.192, 21.865], [1.13, 6.983, 23.257], [9.871, 5.016, 19.948], [4.867, 4.642, 17.571], [8.131, 5.72, 21.676], [1.267, 5.695, 19.5], [4.307, 9.52, 14.352], [2.83, 9.808, 19.993], [1.129, 0.474, 21.676], [0.996, 10.239, 17.851], [6.39, 9.569, 22.154], [6.496, 4.605, 16.209], [4.558, 0.059, 16.06], [0.552, 0.922, 16.114], [4.532, 6.899, 12.414], [5.493, 5.597, 14.537], [9.934, 9.782, 20.056], [10.241, 2.577, 13.772], [2.901, 6.012, 14.28], [7.834, 1.047, 16.173], [5.961, 8.053, 14.406], [1.77, 2.582, 15.551], [8.761, 7.058, 15.254], [0.168, 7.659, 14.262], [7.918, 4.704, 17.822], [2.92, 10.394, 13.177], [4.005, 1.338, 17.429], [2.936, 3.302, 17.589], [9.736, 4.264, 16.78], [6.618, 2.716, 15.885], [8.329, 5.065, 15.34]]}, "structure_after_r2SCAN": {"cell_angstrom": [10.5, 10.5, 29.0], "elements": "O O Si O O O O Si O O O Si O O O Si O Si Si O O O O O O O Si O Si Si O O O Si O O Si O Si O Si O O O O Si O O Si O Si O O O O Si O O Si O O Si Si O O Si Si O Si Si O O O O Hf O O O O O O O O O Hf Hf O Hf Hf O O Hf O Hf O O O Hf O Hf Hf O O O O O O Hf Hf O O O Hf Hf O O Hf O Hf O O Hf O O O Hf O O O O Hf Hf O Hf O O O Hf O O O O Hf Hf In In O O O O O In Ca O In O O In O Ca In O O", "tags": "1000100110000110010010110010011010101111100110011111001110000100111100112212111222122212111221121121212122212211121212112222122111122211211121211111111111111111111", "positions_angstrom": [[6.494, 9.52, 9.791], [10.329, 9.98, 5.532], [3.38, 1.358, 6.236], [6.757, 5.049, 8.429], [0.958, 9.221, 9.806], [6.169, 8.656, 5.732], [4.841, 9.188, 7.915], [3.912, 7.17, 10.827], [0.326, 4.826, 14.664], [3.032, 5.545, 5.307], [8.821, 7.913, 5.608], [7.364, 7.682, 6.276], [7.902, 3.769, 6.46], [7.79, 7.421, 10.459], [2.931, 2.612, 10.49], [0.332, 0.782, 6.351], [10.494, 8.426, 7.641], [3.958, 2.179, 9.303], [10.331, 9.633, 8.73], [9.469, 2.91, 8.457], [9.06, 4.63, 10.324], [4.723, 3.605, 9.057], [4.096, 4.395, 12.265], [4.658, 0.783, 9.844], [10.488, 4.592, 6.752], [1.016, 7.548, 5.342], [10.146, 3.594, 9.753], [3.54, 8.05, 5.97], [9.413, 3.357, 6.896], [4.184, 5.612, 13.368], [9.364, 0.422, 12.322], [0.295, 0.471, 7.954], [10.405, 2.444, 10.868], [10.304, 8.426, 6.01], [2.29, 7.012, 10.713], [1.853, 0.997, 5.915], [1.142, 8.13, 10.986], [4.704, 6.166, 9.82], [3.124, 3.104, 12.06], [3.686, 1.838, 12.865], [9.55, 2.011, 12.217], [9.912, 2.078, 6.028], [6.963, 6.157, 5.972], [6.467, 4.485, 10.928], [0.898, 4.504, 9.226], [3.625, 4.202, 6.074], [1.872, 6.428, 7.473], [1.534, 9.062, 12.242], [7.662, 8.547, 9.314], [4.125, 8.754, 10.448], [5.64, 4.837, 9.593], [8.256, 8.21, 13.056], [3.558, 1.579, 7.842], [3.666, 2.724, 5.384], [6.511, 10.101, 15.714], [4.959, 9.736, 9.445], [1.731, 3.661, 12.653], [4.324, 0.111, 5.768], [2.386, 6.914, 5.989], [5.187, 4.408, 6.441], [7.48, 7.823, 7.875], [8.656, 7.219, 11.814], [4.714, 9.126, 6.313], [2.556, 3.998, 7.297], [10.198, 7.475, 11.341], [7.97, 4.413, 11.5], [0.961, 3.48, 14.066], [8.196, 2.954, 12.159], [6.7, 4.818, 6.818], [1.29, 4.928, 7.709], [8.282, 5.747, 12.394], [8.872, 9.617, 9.333], [6.369, 5.862, 23.191], [1.119, 8.616, 21.43], [1.347, 6.605, 15.379], [1.11, 5.888, 21.239], [10.05, 7.173, 16.496], [1.311, 10.575, 14.158], [9.548, 2.285, 16.307], [4.622, 8.618, 21.418], [4.621, 0.643, 21.233], [6.369, 0.612, 23.186], [2.36, 8.113, 16.071], [2.866, 5.863, 23.184], [9.871, 9.736, 21.728], [8.117, 1.899, 22.823], [2.843, 4.679, 19.535], [8.118, 7.148, 22.82], [2.762, 8.73, 17.92], [6.337, 1.808, 18.762], [2.727, 1.969, 19.066], [4.619, 1.901, 22.817], [4.617, 3.366, 21.428], [9.9, 8.845, 17.762], [8.263, 10.27, 17.593], [9.868, 8.301, 23.255], [8.388, 7.824, 18.516], [6.61, 8.785, 17.676], [6.366, 8.303, 23.242], [4.702, 5.638, 19.03], [4.618, 7.153, 22.812], [6.393, 4.707, 19.692], [6.366, 3.053, 23.252], [1.182, 5.153, 17.166], [1.114, 3.364, 21.427], [9.866, 5.859, 23.191], [8.124, 8.613, 21.43], [7.933, 5.922, 19.106], [9.864, 4.483, 21.72], [9.865, 3.051, 23.248], [6.06, 7.052, 18.624], [9.838, 2.017, 19.099], [8.08, 0.97, 19.231], [2.865, 4.484, 21.72], [0.906, 7.879, 18.661], [2.872, 8.302, 23.241], [10.251, 9.487, 13.522], [9.872, 0.61, 23.199], [1.023, 0.97, 19.262], [6.973, 7.56, 16.002], [2.866, 3.052, 23.247], [2.872, 9.735, 21.716], [8.124, 0.637, 21.242], [4.62, 5.888, 21.235], [9.552, 10.048, 15.302], [1.117, 1.899, 22.819], [2.873, 0.611, 23.184], [4.649, 9.515, 17.687], [3.219, 6.99, 18.653], [6.467, 9.888, 19.555], [4.564, 0.804, 18.899], [6.368, 4.484, 21.722], [8.115, 3.359, 21.428], [1.115, 7.15, 22.819], [9.875, 5.191, 19.437], [4.861, 4.725, 17.22], [8.116, 5.887, 21.238], [1.266, 5.942, 19.082], [4.497, 9.924, 13.951], [2.811, 9.965, 19.577], [1.114, 0.641, 21.238], [1.063, 10.351, 17.475], [6.375, 9.736, 21.717], [6.418, 4.478, 15.896], [4.942, 0.903, 15.328], [0.68, 1.065, 15.818], [4.446, 6.954, 12.363], [5.474, 5.484, 14.328], [9.907, 9.945, 19.603], [10.267, 2.456, 13.606], [2.857, 5.879, 14.221], [7.994, 1.022, 15.798], [5.942, 8.321, 14.181], [1.804, 2.765, 15.269], [8.667, 6.953, 14.951], [0.122, 7.568, 14.066], [7.85, 4.748, 17.483], [2.912, 10.46, 12.894], [4.013, 1.508, 17.01], [2.932, 3.454, 17.302], [9.696, 4.357, 16.538], [6.448, 2.523, 15.416], [8.19, 4.968, 15.039]]}, "run_times": ["melt and quench of 2 cells with the learned potential PET-MAD, 64 runs (163 atoms): 2,152 to 5,158 s each on 4 vCPUs (AMD EPYC, Intel Xeon).", "r²SCAN relaxation, 127 runs (163 atoms): 127 to 1,056 s each on 16 vCPUs (AMD EPYC, Intel Xeon).", "HSE06 single point, 4 runs (163 atoms): 449 to 488 s each on 16 vCPUs (AMD EPYC)."]}